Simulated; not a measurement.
{"defect": "interstitial O", "place": "1.7 Å into the Si₀.₅Ge₀.₅ from interface 1, strained Si₀.₅Ge₀.₅(001) under SiO₂", "stack": "SiO₂ on strained Si₀.₅Ge₀.₅(001)", "series": ["interstitial O in a stack of SiO₂ on strained Si₀.₅Ge₀.₅(001), by its depth at interface 1, strained Si₀.₅Ge₀.₅(001) under SiO₂"], "model": "The clean cell has 208 atoms and is 10.9 × 10.9 Å in the plane. It repeats 18 Å of Si₀.₅Ge₀.₅ and 12 Å of amorphous SiO₂, with no vacuum. In the plane the Si₀.₅Ge₀.₅ has r²SCAN's lattice constant of Si (a = 5.444 Å). The alloy is ordered, but its atoms that bond to the film's anions are all Si, and so are those that bear H. Its band edges are those of a 16-atom cell, which in r²SCAN lay within 0.06 eV (about 10% of the gap) of the mean of six random 64-atom ones. The film is one small, fully bonded network of about 2.2 g/cm³, which stands in for the glass. The channel's atoms with one, two and three bonds to O number 2, 5 and 2 at interface 1, and 2, 5 and 0 at interface 2. The cell has the bonds of a model of SiO₂ on Si(001). That is one of 48 networks that were annealed by switching bonds under a model of springs, with six H atoms on chosen sorts of site. The learned potential PET-MAD relaxed the lowest, and r²SCAN chose among eight for a low energy, a clean gap, a small field in the channel and a usual density. The cell was aged until 47 anneals and pushes with PET-MAD proposed nothing that r²SCAN put 0.01 eV lower. r²SCAN then relaxed its atoms and its period. A real interface has many local structures, and this is only one. The disorder of so small a cell leaves a built-in field of about 0.5 V/nm in the film, in HSE06, which shifts its levels with depth.", "method": "Plane-wave PAW DFT in our DFT code, with waves that fade out about a cutoff of 510 eV and end at 561, the one k-point (¼, ¼, ¼) and 0.01 eV of Gaussian smearing. The meta-GGA r²SCAN and the screened hybrid HSE06 each relaxed all the atoms, at a fixed lattice. The learned potential PET-MAD, which knows no charge, relaxed 72 starts near this site and proposed 27 forms. Rough neutral single points, and then the relaxed states' orbitals, suggested which charges could be stable with the Fermi level between about -1.6 and 2.5 eV on HSE06's scale below. No charge past ±4 was tried, nor past ±2 in a cell that differs from the clean one only by an O atom or an added H. r²SCAN relaxed the likeliest forms, and some that were built by rule, with the charge +1, 0, −1 or −2. In each charge that it held, it also relaxed any new form among the lowest two that another learned potential found from those forms and 32 or more distortions. That search had two rounds, whose starts and forms are counted together, repeats included. The second had more and other distortions, and handed up to twice as many forms to r²SCAN. HSE06 relaxed the lowest of them and further starts, with the charge +1, 0, −1 or −2. Each charge's lowest state was then solved again, in every functional, with a free spin and a search for lower electronic states. A charge counts only if it stays at the defect. Its periodic images are removed by this study's own solution of Komsa and Pasquarello's model, with a Gaussian charge and a fitted dipole between layers of calculated permittivity, lined up at the far atoms. As a check, HSE06 relaxed each state again in a cell of twice the area, without that search. A layer's band edges are calculated apart, in the same functional on a k-mesh, and lined up by the potential at its inner atoms. They are the bulk material's, and lack a thin layer's confinement, though a monolayer's are those of the lone sheet. A crystal's have r²SCAN's shift from spin–orbit coupling, which nothing else has, and a glass's lie in the tails of its bands. No energy has vibrations or temperature.", "known_errors": "Against 10 measured levels of dangling bonds at Si and SiC under SiO₂, HSE06 was 0.58 eV off on average (28% of the gap). That failed our check, as it did no better between like cases than predicting no change. On Si its +1/0 levels were on average 0.31 eV too low (28%), and its 0/−1 levels 0.13 eV too high (12%). On SiC those of a C adatom over a second-layer C, which may not be the measured centre, were 2.01 eV too high (62%). Against 46 measured levels of main-group defects in bulk crystals, placed in the middle of such stacks' channels, HSE06 gave a value for 43, and was 0.13 eV off on average (7% of the gap). That missed our marks, but beat predicting no change between like cases. Against 24 measured levels of transition metals placed likewise, HSE06 was 0.18 eV off on average (13% of the gap). That passed our check. Against 9 measured levels in insulators, which are less surely assigned, HSE06 gave a value for 7, and was 0.54 eV off on average (8% of the insulator's calculated gap), mostly too low. That missed our marks, but beat predicting no change between like cases. Against 36 measured valence offsets at insulators, HSE06 was 0.73 eV off on average (36% of their size), mostly too low. That missed our marks, but beat predicting no change between like cases. HSE06's isotropic hyperfine couplings were a median of 22% from 9 measured ones. That missed our marks, but beat predicting no change between like cases. This stack's HSE06 barrier for electrons from Si₀.₅Ge₀.₅ into amorphous SiO₂, as a mean over its interfaces, is 0.70 eV (23%) under one laboratory's measurement. A 4×4 k-mesh moved r²SCAN's formation energies of seven defects by up to 0.03 eV (about 1%) in a stack on Si that is 12 Å wide, and a Si vacancy's by 0.18 eV (about 5%) in one of 11 Å. The search for forms had one round unless the method says two, and it can miss a lower one, above all in a glass. After one round, a harder search put some charge over 0.1 eV lower in r²SCAN in 18 of 70 random defects, by 0.55 eV on average (19% of those formation energies) and up to 1.3. After two, a third round did so in 8 of 50 others, by 0.47 eV on average (23% of those formation energies) and up to 1.0. A state with fewer than two unpaired electrons had our DFT code's light search for lower electronic states, and its standard one lowered none of 180 such states. In 139 defects, VASP's r²SCAN levels on the same structures differed by 0.02 eV on average (0.8% of the first layer's HSE06 gap).", "notes": ["In charge −1 it lies 3.2 Å into the Si₀.₅Ge₀.₅ from interface 1, strained Si₀.₅Ge₀.₅(001) under SiO₂.", "In charge −2 it lies 3.4 Å into the Si₀.₅Ge₀.₅ from interface 1, strained Si₀.₅Ge₀.₅(001) under SiO₂.", "At a level outside the gap of Si₀.₅Ge₀.₅, one of the two charges would in time give its carrier to those bands. It stays at the defect here, since this thin cell's gap is wider or its own atoms hold it."], "conventions": "Edges, levels and orbitals count from each functional's own valence edge of Si₀.₅Ge₀.₅, where that layer comes nearest to the defect. A formation energy has the Fermi level there, and exchanges atoms with O₂ molecules. Atoms keep their numbers in the clean stack. The near atoms' places count from the defect's centre, with z across the layers. Each is at its periodic image nearest that, so a bond may cross the cell's edge. An IAO charge is an atom's charge in our DFT code's intrinsic atomic orbitals. A distortion includes any shift of whole layers against each other, which so small a cell can exaggerate.", "band_edges_eV": {"HSE06": {"Si₀.₅Ge₀.₅": {"valence": 0.0, "conduction": 0.74}, "amorphous SiO₂": {"valence": -3.99, "conduction": 3.48}}, "HISS": {"Si₀.₅Ge₀.₅": {"valence": 0.0, "conduction": 0.98}, "amorphous SiO₂": {"valence": -4.53, "conduction": 4.02}}, "TASK": {"Si₀.₅Ge₀.₅": {"valence": 0.0, "conduction": 0.72}, "amorphous SiO₂": {"valence": -3.8, "conduction": 4.7}}, "r²SCAN": {"Si₀.₅Ge₀.₅": {"valence": 0.0, "conduction": 0.42}, "amorphous SiO₂": {"valence": -3.37, "conduction": 2.99}}, "G₀W₀ from HSE06, in the bulk crystal, on HSE06's scale, with no like correction to the defect's levels": {"known_error": "G₀W₀'s edges aren't shown to be better than the hybrids'. It has no vertex terms or vibrations, its gap of Si is 1.41 eV, or 26% over the 1.12 measured at room temperature, and a start from r²SCAN made seven crystals' gaps 6 to 15% narrower.", "Si₀.₅Ge₀.₅": {"valence": -0.55, "conduction": 0.43}}}, "lowest held charges as the Fermi level rises through the gap of Si₀.₅Ge₀.₅": {"HSE06": ["0"], "HISS": ["0"], "TASK": ["0"], "r²SCAN": ["0"]}, "charge_transition_levels": [{"charges": "0/−1", "eV": {"HSE06": 4.34, "HISS": 4.95, "TASK": 4.74, "r²SCAN": 4.04}, "against Si₀.₅Ge₀.₅": {"over the conduction edge": ["HSE06", "HISS", "TASK", "r²SCAN"]}, "in_HSE06": {"both_charges_can_be_the_lowest": false, "mass_weighted_distortion_angstrom_root_u": 16.1, "note": "The two charges differ in their bonds, so the distortion and any relaxation energy include that rebonding, which may have a barrier.", "from the edges of Si₀.₅Ge₀.₅, eV": {"over_valence": 4.34, "under_conduction": -3.6}, "from the edges of amorphous SiO₂, eV": {"over_valence": 8.33, "under_conduction": -0.86}, "at the fixed atoms of charge −1": {"vertical_level_eV": -0.15, "relaxation_energy_eV": 4.49}, "eV in a cell of twice the area": 4.32}}, {"charges": "0/−2", "eV": {"HSE06": 2.42, "HISS": 2.86, "TASK": 2.56, "r²SCAN": 2.18}, "against Si₀.₅Ge₀.₅": {"over the conduction edge": ["HSE06", "HISS", "TASK", "r²SCAN"]}, "in_HSE06": {"both_charges_can_be_the_lowest": true, "mass_weighted_distortion_angstrom_root_u": 18.0, "note": "The two charges differ in their bonds, so the distortion and any relaxation energy include that rebonding, which may have a barrier.", "from the edges of Si₀.₅Ge₀.₅, eV": {"over_valence": 2.42, "under_conduction": -1.69}, "from the edges of amorphous SiO₂, eV": {"over_valence": 6.41, "under_conduction": 1.06}, "eV in a cell of twice the area": 2.44}}, {"charges": "−1/−2", "eV": {"HSE06": 0.5, "HISS": 0.76, "TASK": 0.38, "r²SCAN": 0.33}, "against Si₀.₅Ge₀.₅": {"in the gap": ["HSE06", "HISS", "TASK", "r²SCAN"]}, "in_HSE06": {"both_charges_can_be_the_lowest": false, "mass_weighted_distortion_angstrom_root_u": 5.1, "note": "The two charges differ in their bonds, so the distortion and any relaxation energy include that rebonding, which may have a barrier.", "from the edges of Si₀.₅Ge₀.₅, eV": {"over_valence": 0.5, "under_conduction": 0.23}, "from the edges of amorphous SiO₂, eV": {"over_valence": 4.49, "under_conduction": 2.98}, "at the fixed atoms of charge −1": {"vertical_level_eV": 0.95, "relaxation_energy_eV": 0.44}, "eV in a cell of twice the area": 0.56}}], "U = E(q+1) + E(q−1) − 2E(q), in eV, by q": {"−1": {"HSE06": -3.84, "HISS": -4.19, "TASK": -4.36, "r²SCAN": -3.71}}, "charge_states": [{"charge": "0", "formation_energy_eV": {"HSE06": -4.34, "HISS": -4.69, "r²SCAN": -4.52}, "in_HSE06": {"net_spin_moment_mu_B": 0, "atoms": [{"atom": "O209", "bonds_angstrom": {"Si104": 1.64, "Si89": 1.649}, "bond_angles_degrees": [133.8], "iao_charge": -0.91}, {"atom": "Si89", "bonds_angstrom": {"O107": 1.616, "O209": 1.649, "Si83": 2.298, "Ge86": 2.346}, "bond_angles_degrees": [106.9, 108.4, 109.3, 109.4, 111.0, 111.8], "iao_charge": 1.06, "iao_charge_in_the_clean_stack": 0.49}, {"atom": "Si104", "bonds_angstrom": {"O196": 1.631, "O144": 1.637, "O209": 1.64, "Ge103": 2.344}, "bond_angles_degrees": [103.4, 105.3, 106.0, 111.9, 114.1, 115.9], "iao_charge": 1.45, "iao_charge_in_the_clean_stack": 1.02}, {"atom": "Ge95", "bonds_angstrom": {"Si85": 2.37, "Si98": 2.375, "Si96": 2.404, "Ge84": 2.408}, "bond_angles_degrees": [94.5, 102.8, 102.9, 108.9, 113.6, 133.7], "iao_charge": -0.2, "iao_charge_in_the_clean_stack": -0.16}, {"atom": "Ge103", "bonds_angstrom": {"Si104": 2.344, "Si105": 2.354, "Si96": 2.377, "Si125": 2.408}, "bond_angles_degrees": [91.6, 108.2, 109.6, 111.5, 114.0, 120.7], "iao_charge": -0.4, "iao_charge_in_the_clean_stack": -0.24}, {"atom": "Si96", "bonds_angstrom": {"Ge103": 2.377, "Si87": 2.395, "Ge95": 2.404, "Ge88": 2.43}, "bond_angles_degrees": [100.7, 106.0, 108.0, 108.6, 110.3, 123.0], "iao_charge": 0.1, "iao_charge_in_the_clean_stack": -0.06}], "new_bonds_angstrom": {"Si89–O209": 1.65, "Ge95–Si96": 2.4, "Ge103–Si104": 2.34, "Si104–O209": 1.64}, "broken_bonds_angstrom": {"Si89–Si104": 3.03, "Ge95–Ge103": 3.68, "Si96–Si104": 3.38}, "largest_move_of_a_host_atom_angstrom": {"within 5 Å": 1.1, "beyond": 0.41}, "included_correction_for_periodic_images_eV": 0.0, "near_atoms_angstrom": {"O209": [0.0, 0.0, 0.0], "Si104": [-0.73, 0.03, 1.47], "Si89": [1.03, 1.02, -0.78], "O196": [0.43, -0.4, 2.53], "O144": [-1.34, 1.54, 1.64], "O107": [1.87, 1.87, 0.31], "Si96": [-2.25, -2.14, -0.65], "Si83": [2.56, -0.15, -2.04], "Ge86": [-0.2, 2.52, -2.09], "Ge103": [-2.32, -1.68, 1.68], "Ge88": [-0.25, -2.93, -1.78], "Si87": [-2.93, -0.17, -1.84], "Si101": [-2.43, 2.58, 0.96], "Si131": [1.09, -1.78, 3.1], "Ge75": [1.1, -1.52, -3.3], "Si78": [-1.6, 1.11, -3.34], "O190": [2.34, -2.24, 2.19], "Si125": [-1.55, -3.31, 3.28], "Si105": [-4.39, -0.84, 2.43], "Ge95": [-3.93, -3.85, -0.82], "Ge84": [5.24, -2.78, -2.13], "Si85": [-2.79, 5.31, -1.98], "Si98": [5.45, -4.82, 0.72]}}, "change of HSE06's formation energy in a cell of twice the area, eV": 0.05, "higher_forms_without_the_electronic_search": {"r²SCAN": [{"eV_higher": 1.19, "net_spin_moment_mu_B": 0, "new_bonds_angstrom": {"Si96–O209": 1.63, "Si104–O209": 1.62}, "broken_bonds_angstrom": {"Si96–Si104": 3.08}}, {"eV_higher": 1.5, "net_spin_moment_mu_B": 0, "new_bonds_angstrom": {"Si87–O209": 1.63, "Si96–O209": 1.63}, "broken_bonds_angstrom": {"Si87–Si96": 3.14}}, {"eV_higher": 2.03, "net_spin_moment_mu_B": 0, "new_bonds_angstrom": {"Ge88–O209": 1.79, "Si96–O209": 1.63}, "broken_bonds_angstrom": {"Ge88–Si96": 3.23}}]}}, {"charge": "−1", "formation_energy_eV": {"HSE06": 0.0, "HISS": 0.27, "r²SCAN": -0.48}, "in_HSE06": {"net_spin_moment_mu_B": 1, "atoms": [{"atom": "O209", "bonds_angstrom": {"Si96": 1.679, "Si89": 1.768}, "bond_angles_degrees": [127.6], "iao_charge": -0.96}], "new_bonds_angstrom": {"Si89–O209": 1.77, "Si96–O209": 1.68}, "largest_move_of_a_host_atom_angstrom": {"within 5 Å": 0.41, "beyond": 0.16}, "hirshfeld_spins": {"Ge103": 0.25, "Si104": 0.17, "Si96": 0.13, "Si89": 0.07}, "hyperfine_couplings_MHz": [{"atom": "Ge103", "isotope": "Ge-73", "isotropic": -137.0, "principal_values": [-165.4, -123.5, -122.2]}, {"atom": "Si89", "isotope": "Si-29", "isotropic": -91.4, "principal_values": [-108.0, -83.8, -82.3]}, {"atom": "Si104", "isotope": "Si-29", "isotropic": -48.2, "principal_values": [-98.7, -24.4, -21.4]}, {"atom": "Si96", "isotope": "Si-29", "isotropic": -47.5, "principal_values": [-71.7, -40.8, -29.9]}], "localised_orbitals": [{"eV": 0.93, "spin": "down", "filling": 0.0, "share_on_the_near_atoms": 0.66, "largest_shares": {"Ge103": 0.21, "Si104": 0.14, "Si96": 0.13, "Ge95": 0.07}}], "included_correction_for_periodic_images_eV": 0.03, "near_atoms_angstrom": {"Si104": [-0.38, 0.31, 1.13], "O209": [-0.15, -0.08, -1.47], "Si89": [0.98, 1.05, -0.71], "Si96": [-1.27, -1.07, -0.7], "O196": [0.06, -0.54, 2.47], "O144": [-1.48, 1.45, 1.56], "O107": [2.1, 2.09, 0.06], "Si83": [2.61, -0.03, -1.97], "Ge86": [-0.16, 2.69, -1.99], "Ge88": [-0.14, -2.86, -1.82], "Si87": [-2.94, 0.04, -1.89], "Si131": [0.85, -1.85, 3.01], "Si101": [-2.52, 2.56, 0.91], "Ge103": [-2.68, -2.24, 1.24], "O190": [2.15, -2.2, 2.12], "Ge75": [1.23, -1.43, -3.29], "Si78": [-1.53, 1.3, -3.31]}}, "change of HSE06's formation energy in a cell of twice the area, eV": 0.03}, {"charge": "−2", "formation_energy_eV": {"HSE06": 0.51, "HISS": 1.03, "r²SCAN": -0.15}, "in_HSE06": {"net_spin_moment_mu_B": 0, "atoms": [{"atom": "O209", "bonds_angstrom": {"Si78": 1.827, "Si96": 1.841, "Si89": 1.962}, "bond_angles_degrees": [114.5, 115.8, 116.7], "iao_charge": -0.92}], "new_bonds_angstrom": {"Si78–O209": 1.83, "Si89–O209": 1.96, "Si96–O209": 1.84}, "largest_move_of_a_host_atom_angstrom": {"within 5 Å": 0.51, "beyond": 0.19}, "included_correction_for_periodic_images_eV": 0.1, "near_atoms_angstrom": {"Si104": [-0.34, 0.29, 0.97], "Si89": [1.02, 1.17, -0.74], "O209": [-0.35, 0.14, -1.7], "Si96": [-1.3, -1.02, -0.64], "O196": [0.15, -0.52, 2.32], "O144": [-1.4, 1.46, 1.47], "O107": [2.2, 2.14, 0.04], "Si83": [2.58, -0.04, -1.97], "Ge88": [-0.11, -2.77, -1.78], "Si78": [-1.28, 1.06, -2.97], "Ge86": [-0.12, 2.84, -1.99], "Si87": [-3.04, 0.02, -1.82], "Si131": [0.84, -1.85, 2.95], "Si101": [-2.48, 2.55, 0.9], "Ge103": [-2.68, -2.26, 1.18], "O190": [2.17, -2.27, 2.14], "Ge75": [1.27, -1.46, -3.32]}}, "change of HSE06's formation energy in a cell of twice the area, eV": 0.08, "higher_forms_without_the_electronic_search": {"HSE06": [{"eV_higher": 0.07, "net_spin_moment_mu_B": 0, "new_bonds_angstrom": {"Si89–O209": 1.8, "Si96–O209": 1.73}}], "r²SCAN": [{"eV_higher": 0.05, "net_spin_moment_mu_B": 0, "new_bonds_angstrom": {"Si89–O209": 1.79, "Si96–O209": 1.74}}]}}], "to_add_to_HSE06's_formation_energies_eV": {"with O from amorphous SiO₂ that is in equilibrium with the element Si": 4.29}, "charges_tried_and_not_held": {"HSE06": {"+1": "a hole lay in the stack's own filled states, wholly or in part"}, "r²SCAN": {"+1": "a hole lay in the stack's own filled states, wholly or in part"}}, "agreement_of_the_functionals": {"formation_energies_of_one_sign": "1 of 3"}, "run_times": ["r²SCAN relaxation in our DFT code (208 atoms): 57 s on 16 vCPUs (AMD EPYC).", "search of the defect's forms with the learned potential PET-MAD, 2 runs (209 atoms): 297 to 325 s each on 16 vCPUs (AMD EPYC, Intel Xeon).", "r²SCAN single point with a search for lower states in our DFT code (208 atoms): 113 s on 16 vCPUs (AMD EPYC).", "r²SCAN rough single points on the proposed forms in our DFT code, 8 runs (209 atoms): 42 to 116 s each on 16 vCPUs (AMD EPYC, AMD EPYC 9755, Intel Xeon, Intel Xeon Platinum 8259CL).", "r²SCAN relaxation in our DFT code, 26 runs (208 to 209 atoms): 11 to 22 s each on one H100.", "relaxations with a learned potential, and not DFT, 6 runs (209 atoms): 5 to 10 s each on one shared H100.", "r²SCAN single point with a search for lower states in our DFT code, 3 runs (209 atoms): 12 to 16 s each on one H100.", "HSE06 relaxation in our DFT code (208 atoms): 292 s on 16 vCPUs (AMD EPYC).", "HSE06 single point with a search for lower states in our DFT code (208 atoms): 31 s on one H200.", "HSE06 relaxation in our DFT code, 8 runs (209 to 417 atoms): 16 to 67 s each on one H100.", "HSE06 single point with a search for lower states in our DFT code, 5 runs (209 atoms): 33 to 66 s each on one H100.", "HISS single point with a search for lower states in our DFT code, 4 runs (208 to 209 atoms): 48 to 64 s each on one H100.", "TASK single point with a search for lower states in our DFT code, 3 runs (209 atoms): 11 to 13 s each on one H100.", "TASK single point with a search for lower states in our DFT code (208 atoms): 99 s on 16 vCPUs (AMD EPYC).", "HSE06 relaxation in our DFT code (416 atoms): 37 s on one H200."]}